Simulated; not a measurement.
{"formula": "LaNiPdSnSb", "space_group": "P4/nmm", "property": "Bader charges", "method": {"name": "r²SCAN, with Bader's analysis of the density", "program": "our DFT code", "known_error": "In our tests on over 100 crystals, our DFT code's and VASP's mean charges of an element differed by 0.01 e in the median, and by about 0.3 e at most, in perchlorates, where our DFT code's match a calculation with all the electrons."}, "notes": ["A Bader charge is not an oxidation state: in a salt it's usually smaller, and in an alloy it also counts how the atoms share the space.", "Our own script averages the atoms' charges, and gives any maximum of the density on a bond between two like atoms of a non-metal or metalloid to those atoms.", "Electrons between the atoms, as in an electride, count as an atom's unless the density has a maximum there.", "The values leave out spin–orbit coupling."], "values": {"mean_charges_e": {"La": 1.57, "Ni": -0.34, "Pd": -0.99, "Sn": 0.19, "Sb": -0.43}, "mean_basin_volumes_Å3": {"La": 22.8, "Ni": 15.2, "Pd": 22.6, "Sn": 22.2, "Sb": 24.5}}, "structure": {"origin_choice": 2, "cell": {"a": 4.45, "c": 10.837}, "sites": [["La", "2c", 0.25, 0.25, 0.2285], ["Ni", "2a", 0.75, 0.25, 0], ["Pd", "2c", 0.25, 0.25, 0.6416], ["Sn", "2b", 0.75, 0.25, 0.5], ["Sb", "2c", 0.25, 0.25, 0.8851]], "relaxed_in": "r²SCAN", "starting_structure": "a calculated one from the Open Quantum Materials Database"}, "ground_state": {"method": "r²SCAN", "program": "our DFT code", "energy_above_hull_meV_per_atom": 21, "magnetic_order": "none"}, "run_times": {"this_property": ["Our DFT code, r²SCAN single point with Bader charges (10 atoms, 384 k-points): 35 s on 4 vCPUs (AMD EPYC)."]}}